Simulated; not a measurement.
{"material": "amorphous Si₆₈B₃₂ oxide", "nominal_atomic_percent": {"B": 11.27, "O": 64.79, "Si": 23.94}, "how_its_cells_were_made": "The learned potential PET-MAD-S 1.6 cooled 6 melts of about 100 atoms (starting temperature 4200 to 4500 K) at 120 K/ps, with its pressure corrected to DFT's, to 45% of their starting temperature, and then to 300 K in a few ps. VASP, in r²SCAN+rVV10 without spin, then relaxed each glass's atoms and volume at 0 K. Springs kept the hot anions from pairing. So fast a quench leaves more disorder than a real glass has, and the composition may really crystallise or unmix.", "cell": "Number 2 of 6. One cell's values scatter about the glass's.", "atoms_in_the_cell": {"B": 10, "O": 63, "Si": 24}, "structure": {"method": "A learned potential's quench, last relaxed in r²SCAN+rVV10 by our DFT code.", "cubic_cell_side_angstrom": 11.258, "positions_angstrom": {"B": [[4.48, 4.2, 2.04], [5.69, 7.6, 3.01], [0.92, 5.8, 2.01], [6.7, 6.54, 6.58], [5.11, 0.95, 10.71], [1.67, 1.44, 8.21], [2.53, 5.32, 6.3], [11.08, 10.23, 1.21], [4.17, 7.88, 2.06], [0.56, 6.56, 6.02]], "O": [[5.05, 7.88, 7.89], [8.27, 2.95, 5.74], [7.24, 7.8, 9.23], [11.2, 8.91, 4.28], [7.97, 2.96, 3.21], [1.94, 10.11, 5.58], [5.19, 0.28, 9.52], [7.44, 3.08, 0.67], [3.25, 6.2, 7.05], [10.81, 10.0, 6.67], [6.49, 10.1, 7.86], [8.55, 0.84, 1.54], [3.86, 8.38, 5.59], [4.41, 10.91, 4.98], [1.44, 8.06, 10.54], [8.91, 3.02, 8.6], [5.69, 3.87, 2.56], [0.8, 2.5, 8.14], [5.59, 6.38, 5.79], [10.65, 2.11, 10.29], [4.72, 6.67, 2.55], [10.98, 4.55, 9.28], [6.89, 5.67, 7.63], [1.16, 5.38, 6.36], [1.61, 5.89, 0.84], [0.87, 10.59, 0.34], [0.74, 6.96, 2.73], [6.08, 0.81, 0.42], [0.42, 4.61, 2.42], [6.89, 7.38, 3.52], [3.39, 4.0, 2.83], [6.07, 5.62, 10.19], [10.4, 3.85, 4.61], [11.04, 9.62, 9.28], [10.67, 10.87, 2.32], [6.5, 1.26, 4.61], [7.86, 5.32, 2.13], [4.37, 4.57, 0.74], [3.87, 10.32, 7.45], [9.08, 0.86, 4.13], [1.51, 2.86, 4.12], [9.4, 7.22, 3.09], [9.59, 4.9, 6.98], [8.17, 1.13, 10.24], [8.24, 5.47, 4.79], [10.7, 2.21, 2.55], [10.53, 9.05, 0.68], [1.83, 3.19, 10.45], [5.37, 1.12, 6.94], [0.99, 7.79, 6.44], [8.65, 5.54, 9.47], [5.07, 8.79, 2.62], [1.23, 0.17, 8.08], [4.14, 3.99, 9.48], [4.03, 2.2, 4.78], [10.83, 6.49, 5.08], [9.82, 0.52, 8.32], [2.97, 1.71, 8.58], [3.17, 8.07, 1.21], [4.07, 1.8, 10.96], [7.3, 7.8, 6.63], [3.54, 6.44, 10.4], [3.16, 4.49, 5.44]], "Si": [[7.23, 3.83, 2.09], [3.27, 2.68, 9.87], [4.55, 5.17, 10.52], [9.52, 4.53, 8.55], [7.93, 1.97, 4.49], [10.83, 7.42, 3.76], [0.6, 9.22, 5.73], [0.13, 3.38, 3.43], [2.43, 7.09, 0.12], [11.02, 10.73, 8.1], [8.1, 6.31, 3.39], [5.07, 1.1, 5.33], [4.4, 7.2, 6.56], [9.38, 1.68, 9.35], [7.56, 1.46, 0.44], [9.75, 0.9, 2.63], [5.2, 11.13, 7.97], [0.45, 3.15, 9.61], [7.19, 6.16, 9.17], [3.04, 3.37, 4.28], [9.16, 4.31, 5.53], [3.51, 9.94, 5.9], [0.39, 9.26, 10.72], [6.57, 8.51, 7.93]]}}, "density": {"method": "The volume that VASP's r²SCAN+rVV10 gave after the learned potential's quench.", "known_error": "It was 4% from the measured density (root mean square) in 45 oxide glasses and dense films.", "g_per_cm3": 2.08}, "thermal_conductivity": {"method": "Calculated by the harmonic theory of Allen and Feldman, in r²SCAN+rVV10 without spin, by our plane-wave PAW DFT code. That relaxed the cell's atoms again at its volume, to 0.003 eV/Å, and found its force constants by perturbation theory, at 500 eV and Γ. They were interpolated to 4×4×4 wavevectors, with the long-ranged forces of the Born charges. A mode's diffusivity sums its couplings to the others by the heat flux, and we gave that sum's delta function a Gaussian's standard deviation of 1.7 meV, which is four spacings of the lower half of the modes. The modes have Bose–Einstein statistics, and the structure is frozen at every temperature. Anharmonicity, the long free paths of sound waves, any electrons' heat and a film's interfaces are left out.", "known_error": "It usually reads low, and it failed its check on films. For about 55 bulk oxide glasses at room temperature, it gave a median 0.8 of the measured value, and 0.65 to 1.1 for eight in ten. About a quarter of those were measured as diffusivities, which we multiplied by our own heat capacities. For 19 oxide and nitride films the median was 0.8 too, but that range was 0.5 to 1.6, and it predicted the changes between one laboratory's films no better than assuming none. In–Zn and In–Ga–Zn oxides read 0.45 to 0.75, and no oxide of Hf or Zr could be checked. Other temperatures are nearly unchecked, and the cold values can be much lower still, as Si₃N₄'s was at 100 K.", "at_300_k_w_per_m_k": 0.708, "along_x_y_and_z_at_300_k_w_per_m_k": [0.86, 0.717, 0.547], "by_temperature_w_per_m_k": {"100 K": 0.354, "150 K": 0.485, "200 K": 0.581, "250 K": 0.652, "300 K": 0.708, "400 K": 0.787, "500 K": 0.839, "600 K": 0.873}}, "dielectric_response": {"method": "Perturbation theory in r²SCAN+rVV10 by our DFT code, on a shifted 2×2×2 mesh, with the ions' part from the harmonic modes at Γ. One soft mode can dominate that part in a cell.", "known_error": "These weren't themselves checked against measurements. In 356 oxide cells both constants were a median 2% above those of a method in VASP, whose static constant erred by about 25% against measured oxides. That one was 1.6 to 1.8 times too high for five of nine films with much La or Zr, and only 0.4 to 0.6 of the four highest measured constants, those of Nb₂O₅, SrTa₂O₆, LaLuO₃ and a bismuth borate.", "electronic_dielectric_constant": 2.1, "static_dielectric_constant": 3.48, "mean_born_charges_e": {"B": 2.08, "O": -1.53, "Si": 3.14}}, "run_times": ["r²SCAN+rVV10 relaxation, perturbation theory with a field and Allen–Feldman sums in our DFT code (97 atoms): 375 s on 16 vCPUs (AMD EPYC)."]}